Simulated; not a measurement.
{"property": "energy of a planar fault", "host": "Os", "host_structure": "hcp", "fault": "inclusion of four cubically stacked layers on (0 0 0 1)", "series": ["The inclusion of four cubically stacked layers on (0 0 0 1) in hcp crystals", "Planar faults in hcp Os"], "definition": "The energy is the excess over the perfect crystal, for each unit of the fault's area. The energy is the whole inclusion's, with both its faces.", "method": "r²SCAN, with plane waves and PAW, in a periodic cell of 14 atoms with no vacuum, and one fault in its 30 Å. The stacking defines the structure, so none was searched for. The atoms and the cell relaxed along the normal, keeping the threefold symmetry. The plane waves faded out smoothly about a cutoff of 540 eV, with Gaussian smearing of 0.2 eV, and energies are taken to zero width. It was relaxed on 22×22×2 (generalised) k-points, and its energy is on 41×41×4 (generalised). The DFT code's search for lower electronic states ran on each final structure, and included magnetic ones. PBEsol, RPBE and LDA repeated it as single points on r²SCAN's structures, at 330, 330 and 330 eV. The structures were scaled by 0.997 for PBEsol, 1.010 for RPBE and 0.992 for LDA, which brings the pure host to that functional's own volume. There is no spin–orbit coupling, and no vibration or temperature. Neighbours are listed out to 3.26 Å, or to 1.22 times the nearest one's distance if that is more.", "known_errors": "Against measured intrinsic faults in eight fcc metals, three of them from compilations, the median error was 7% (11 mJ/m²) in r²SCAN, 9% in PBEsol and 21% in RPBE. Other stackings weren't checked, nor any hcp metal but Co. Cells half as long again moved 14 faults' energies by 1.2 mJ/m² (0.5%) on average, and at most by 9 (2.5%). A metal's expansion is an estimate, corrected by the finer mesh's stress and a guessed stiffness, and can differ by 0.05 Å from its relaxed structure's.", "fault_energy_mJ_per_m2": {"r2SCAN": 1642, "PBEsol": 1566, "RPBE": 1455, "LDA": 1593}, "agreement": "The methods agree on the sign. They span 187, or 12% of their mean size.", "at_the_fault_r2SCAN": {"energy_for_each_cell_of_the_plane_meV": 665.6, "area_of_that_cell_ang2": 6.49, "on_the_coarser_mesh_mJ_per_m2": 1662, "expansion_along_the_normal_ang": 0.17, "before_relaxing_mJ_per_m2": 1844, "layers_by_cubic_or_hexagonal_stacking": "hhhhhcccchhhhh", "nearest_inequivalent_atoms": [{"element": "Os", "height_ang": -5.49, "stacking": "hexagonal", "neighbours_ang": "3 Os at 2.660, 3 Os at 2.687, 6 Os at 2.738", "bader_charge_e": 0.01}, {"element": "Os", "height_ang": -3.32, "stacking": "cubic", "neighbours_ang": "3 Os at 2.687, 9 Os at 2.737", "bader_charge_e": -0.01}, {"element": "Os", "height_ang": -1.09, "stacking": "cubic", "neighbours_ang": "3 Os at 2.695, 9 Os at 2.737", "bader_charge_e": 0.0}]}, "perfect_crystal_r2SCAN": {"space_group": "P6_3/mmc (194)", "unstrained_cell_to_which_the_indices_refer": {"a_ang": 2.738, "b_ang": 2.738, "c_ang": 4.318, "alpha": 90.0, "beta": 90.0, "gamma": 120.0}, "bulk_modulus_at_fixed_shape_and_sites_GPa": 427, "atoms": [{"element": "Os", "neighbours_ang": "6 Os at 2.676, 6 Os at 2.738", "bader_charge_e": 0.0}]}, "structure_r2SCAN": {"space_group": "R-3m (166)", "cell_ang": [[2.738, 0.0, 0.0], [1.369, 2.371, 0.0], [-1.369, 0.79, 30.395]], "atoms_ang": ["Os 0.000 0.000 -0.085", "Os 1.369 0.790 2.070", "Os 1.369 2.371 4.232", "Os 1.369 0.790 6.398", "Os 1.369 2.371 8.537", "Os 1.369 0.790 10.710", "Os 2.738 1.581 12.941", "Os 1.369 2.371 15.123", "Os 1.369 0.790 17.354", "Os 0.000 1.581 19.527", "Os 1.369 0.790 21.666", "Os 0.000 1.581 23.832", "Os 1.369 0.790 25.994", "Os 0.000 1.581 28.149"]}, "run_times": ["r²SCAN relaxation of the perfect crystal, in the DFT code (2 atoms): 24 s on 8 vCPUs (AMD EPYC).", "r²SCAN relaxation of a fault, with single points of it and of the perfect crystal, in the DFT code (14 atoms): 873 s on 16 vCPUs (AMD EPYC 9755).", "PBEsol search for the perfect crystal's volume, in the DFT code (2 atoms): 12 s on 8 vCPUs (AMD EPYC).", "PBEsol single points on r²SCAN's structures, in the DFT code (14 atoms): 188 s on 16 vCPUs (AMD EPYC 9755).", "RPBE search for the perfect crystal's volume, in the DFT code (2 atoms): 15 s on 8 vCPUs (AMD EPYC).", "RPBE single points on r²SCAN's structures, in the DFT code (14 atoms): 113 s on 16 vCPUs (AMD EPYC).", "LDA search for the perfect crystal's volume, in the DFT code (2 atoms): 12 s on 8 vCPUs (AMD EPYC).", "LDA single points on r²SCAN's structures, in the DFT code (14 atoms): 100 s on 16 vCPUs (AMD EPYC)."]}